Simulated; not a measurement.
{"formula": "LaMgAl11O19", "space_group": "P6_3mc", "property": "Bader charges", "method": {"name": "r²SCAN, with Bader's analysis of the density", "program": "our DFT code", "known_error": "In our tests on over 100 crystals, our DFT code's and VASP's mean charges of an element differed by 0.01 e in the median, and by about 0.3 e at most, in perchlorates, where our DFT code's match a calculation with all the electrons."}, "notes": ["Sites are numbered by element in the order of the structure's list, and are given only where an element's atoms differ by 0.05 e or more.", "A Bader charge is not an oxidation state: in a salt it's usually smaller, and in an alloy it also counts how the atoms share the space.", "Our own script averages the atoms' charges, and gives any maximum of the density on a bond between two like atoms of a non-metal or metalloid to those atoms.", "The remaining notes are on the crystal's structure and ground state.", "The gap in r²SCAN is typically 20 to 30% too narrow, by our tests."], "structure": {"cell": {"a": 5.587, "c": 22.082}, "sites": [["La", "2b", "1/3", "2/3", 0.0005], ["Mg", "2b", "1/3", "2/3", 0.2759], ["Al", "2a", 0, 0, 0.252], ["Al", "2a", 0, 0, 0.4859], ["Al", "2b", "1/3", "2/3", 0.4374], ["Al", "2b", "1/3", "2/3", 0.5585], ["Al", "2b", "1/3", "2/3", 0.7233], ["Al", "6c", 0.1668, 0.8332, 0.8561], ["Al", "6c", 0.1685, 0.8315, 0.1411], ["O", "2a", 0, 0, 0.1037], ["O", "2a", 0, 0, 0.4026], ["O", "2b", "1/3", "2/3", 0.1871], ["O", "2b", "1/3", "2/3", 0.8051], ["O", "6c", 0.148, 0.852, 0.3054], ["O", "6c", 0.1566, 0.8434, 0.6983], ["O", "6c", 0.1805, 0.8195, 0.4981], ["O", "6c", 0.4935, 0.5065, 0.9002], ["O", "6c", 0.4963, 0.5037, 0.0972]], "relaxed_in": "r²SCAN", "starting_structure": "a calculated one from the Materials Project"}, "values": {"mean_charges_e": {"La": 2.2, "Mg": 1.74, "Al": 2.58, "O": -1.7}, "charges_of_unlike_sites_e": {"O1": -1.71, "O2": -1.74, "O3": -1.73, "O4": -1.74, "O5": -1.72, "O6": -1.73, "O7": -1.66, "O8": -1.68, "O9": -1.68}, "mean_basin_volumes_Å3": {"La": 17.6, "Mg": 4.8, "Al": 3.2, "O": 12.7}}, "ground_state": {"method": "r²SCAN", "program": "our DFT code", "energy_above_hull_meV_per_atom": 0, "magnetic_order": "none"}, "run_times": {"this_property": ["Our DFT code, r²SCAN single point with Bader charges (64 atoms, 98 k-points): 31 s on 16 vCPUs (AMD EPYC)."]}}